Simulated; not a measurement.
{"series": "Core levels after adsorption of ethyl compounds, EtX, on bare Al(111)", "what_changes": "the head group X", "about": "These values are gathered from the members' own records, and the series may have further members that aren't given here. A pair of members is compared in the methods that have both. The methods disagree on it if two put it in opposite orders, each by more than any stated margin, and it's otherwise too close to tell if one is within that margin. Signs are counted likewise. A percentage is null where the mean size is within the margin. Agreement between methods doesn't show that they're right.", "quantities": [{"quantity": "shift of the named atom's line from the free molecule's, in eV", "methods_and_checks": ["Plane-wave PAW DFT in VASP 6.6.1, as the difference of total energies with and without a core hole, corrected on a surface for the hole's periodic images. Each functional takes the same structure, which r²SCAN+rVV10 in our DFT code relaxed, mostly from a learned potential's proposal. Each element's binding energies are tied to one measured line, so the functionals' agreement on their size shows little, and it's their changes between members that test them. The runs have a frozen core, and on our test molecules r²SCAN's 2p shifts of Al, Si, P and S were on average 6 to 7% larger than all-electron PySCF's, by up to 0.6 eV, and some metals' were off by as large a share or more. A small shift whose initial- and final-state parts nearly cancel can be off by a larger one. A member with unlike atoms of an element gives the sort that its note names. Unless the quantity names an element, that atom can be of another element from one member to the next, as the one that binds comes first. Outside metals each face has its own zero, its vacuum level, so a change of binding energy between faces includes that of their potentials, and spectra wouldn't show it as it stands. Members can differ in their site and coverage, and their own records have the known errors."], "members": [{"member": "EtOH", "note": "1s of O in EtOH, bonded to H and C, and to Al of the surface; counted from free EtOH's O bonded to H and C; its sort is unchecked against measurements", "r²SCAN": -0.55, "RPBE": -0.73, "PBEsol": -0.63}, {"member": "EtSH", "note": "2p3/2 of S in EtSH, bonded to H and C, and to Al of the surface; counted from free EtSH's S bonded to H and C; its sort is unchecked against measurements", "r²SCAN": -1.19, "RPBE": -1.35, "PBEsol": -1.28}], "agreement": {"margin": 0.1, "all methods": {"on_each_member's_sign": {"agree": 2, "disagree": 0}, "on_each_pair's_order": {"agree": 1, "disagree": 0}}, "RPBE against r²SCAN": {"on_each_member's_sign": {"agree": 2, "disagree": 0}, "on_each_pair's_order": {"agree": 1, "disagree": 0}, "mean_difference": -0.17, "mean_absolute_difference_as_percent_of_the_mean_size": 19.5, "mean_absolute_difference_in_changes_between_members_as_percent_of_their_mean_size": 3.1}, "PBEsol against r²SCAN": {"on_each_member's_sign": {"agree": 2, "disagree": 0}, "on_each_pair's_order": {"agree": 1, "disagree": 0}, "mean_difference": -0.085, "mean_absolute_difference_as_percent_of_the_mean_size": 9.8, "mean_absolute_difference_in_changes_between_members_as_percent_of_their_mean_size": 1.6}}}, {"quantity": "C 1s binding energy from the Fermi level, in eV", "methods_and_checks": ["Plane-wave PAW DFT in VASP 6.6.1, as the difference of total energies with and without a core hole, corrected on a surface for the hole's periodic images. Each functional takes the same structure, which r²SCAN+rVV10 in our DFT code relaxed, mostly from a learned potential's proposal. Each element's binding energies are tied to one measured line, so the functionals' agreement on their size shows little, and it's their changes between members that test them. The runs have a frozen core, and on our test molecules r²SCAN's 2p shifts of Al, Si, P and S were on average 6 to 7% larger than all-electron PySCF's, by up to 0.6 eV, and some metals' were off by as large a share or more. A small shift whose initial- and final-state parts nearly cancel can be off by a larger one. A member with unlike atoms of an element gives the sort that its note names. Unless the quantity names an element, that atom can be of another element from one member to the next, as the one that binds comes first. Outside metals each face has its own zero, its vacuum level, so a change of binding energy between faces includes that of their potentials, and spectra wouldn't show it as it stands. Members can differ in their site and coverage, and their own records have the known errors."], "members": [{"member": "EtOH", "note": "1s of C in EtOH, bonded to 2 H, O and C; its own record has a doubt; its sort is unchecked against measurements. With a hole in every cell the work function is under 2 eV, so the species probably draws too many electrons.", "r²SCAN": 287.41, "RPBE": 287.25, "PBEsol": 287.25}, {"member": "EtSH", "note": "1s of C in EtSH, bonded to 2 H, C and S; its sort is unchecked against measurements", "r²SCAN": 285.9, "RPBE": 285.81, "PBEsol": 285.82}], "agreement": {"margin": 0.1, "all methods": {"on_each_member's_sign": {"agree": 2, "disagree": 0}, "on_each_pair's_order": {"agree": 1, "disagree": 0}}, "RPBE against r²SCAN": {"on_each_member's_sign": {"agree": 2, "disagree": 0}, "on_each_pair's_order": {"agree": 1, "disagree": 0}, "mean_difference": -0.125, "mean_absolute_difference_as_percent_of_the_mean_size": 0.0, "mean_absolute_difference_in_changes_between_members_as_percent_of_their_mean_size": 4.6}, "PBEsol against r²SCAN": {"on_each_member's_sign": {"agree": 2, "disagree": 0}, "on_each_pair's_order": {"agree": 1, "disagree": 0}, "mean_difference": -0.12, "mean_absolute_difference_as_percent_of_the_mean_size": 0.0, "mean_absolute_difference_in_changes_between_members_as_percent_of_their_mean_size": 5.3}}}, {"quantity": "shift from the substrate's own line, of a surface atom that the species has changed, in eV", "methods_and_checks": ["Plane-wave PAW DFT in VASP 6.6.1, as the difference of total energies with and without a core hole, corrected on a surface for the hole's periodic images. Each functional takes the same structure, which r²SCAN+rVV10 in our DFT code relaxed, mostly from a learned potential's proposal. Each element's binding energies are tied to one measured line, so the functionals' agreement on their size shows little, and it's their changes between members that test them. The runs have a frozen core, and on our test molecules r²SCAN's 2p shifts of Al, Si, P and S were on average 6 to 7% larger than all-electron PySCF's, by up to 0.6 eV, and some metals' were off by as large a share or more. A small shift whose initial- and final-state parts nearly cancel can be off by a larger one. A member with unlike atoms of an element gives the sort that its note names. Unless the quantity names an element, that atom can be of another element from one member to the next, as the one that binds comes first. Outside metals each face has its own zero, its vacuum level, so a change of binding energy between faces includes that of their potentials, and spectra wouldn't show it as it stands. Members can differ in their site and coverage, and their own records have the known errors."], "members": [{"member": "EtOH", "note": "2p3/2 of surface Al bonded to 9 Al, and to O of the species; its sort is unchecked against measurements", "r²SCAN": 0.56, "RPBE": 0.57, "PBEsol": 0.55}, {"member": "EtSH", "note": "2p3/2 of surface Al bonded to 9 Al, and to S of the species; its sort is unchecked against measurements", "r²SCAN": 0.32, "RPBE": 0.34, "PBEsol": 0.34}], "agreement": {"margin": 0.1, "all methods": {"on_each_member's_sign": {"agree": 2, "disagree": 0}, "on_each_pair's_order": {"agree": 1, "disagree": 0}}, "RPBE against r²SCAN": {"on_each_member's_sign": {"agree": 2, "disagree": 0}, "on_each_pair's_order": {"agree": 1, "disagree": 0}, "mean_difference": 0.015, "mean_absolute_difference_as_percent_of_the_mean_size": 3.4, "mean_absolute_difference_in_changes_between_members_as_percent_of_their_mean_size": 4.2}, "PBEsol against r²SCAN": {"on_each_member's_sign": {"agree": 2, "disagree": 0}, "on_each_pair's_order": {"agree": 1, "disagree": 0}, "mean_difference": 0.005, "mean_absolute_difference_as_percent_of_the_mean_size": 3.4, "mean_absolute_difference_in_changes_between_members_as_percent_of_their_mean_size": 12.5}}}]}